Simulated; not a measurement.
{"material": "amorphous SiO₂/largely crystalline HfO₂ with an oxide layer of 50% Ge and 50% Ho", "family": "dipole layers between amorphous silica and largely crystalline hafnia", "design": {"dopant": "Ho", "codopant": "Ge", "share": 50}, "added_cations_1e14_per_cm2": {"Ge": 3.63, "Ho": 3.63}, "method": "Learned potentials made this structure. NEP89 quenched the two films, and PET-MAD relaxed them, and then, with every mass set to 25 u, melted the middle of the stack at 5000 K, held it at 3200 K for 4.5 ps, cooled it to 1400 K in 9 ps and then to 100 K, and relaxed it. r²SCAN in our DFT code at 500 eV (PAW, Γ point, dipole correction) then relaxed it for up to 12 steps, towards 0.12 eV/Å. Atoms tagged 0 stayed where the potentials put them, and those tagged 2 moved as one body. The undoped stacks' and crystalline oxides' values were calculated beforehand in our DFT code, with the same PAW files. A threshold shift is the vacuum step of a blank, which is the same stack with a layer of HfO₂, less this stack's. The learned potential is poor for open 4f shells, so it melted Y in place of Ho, and only the DFT relaxation tells the two apart. There Ho is trivalent, with its 4f electrons held in the core, so their levels are left out of the gap.", "check_against_measurements": "This method missed its check: for six elements, differences between mean shifts were 0.32 V off, where 0.25 was allowed and predicting no change gives 0.44. That supports a large change's direction, and not its size. The other quantities are unchecked. No measured shift was compared for Ge. No measured shift was compared for Ho.", "limits": "There is no silicon channel, gate metal or fixed charge, and the layer was put at the interface by hand. The potentials have no explicit long-range electrostatics. PET-MAD's energies favour large dipoles more than r²SCAN's do, so it probably exaggerates differences between layers. The slab's free faces can set its gap. The melt's height is fixed by an assumed volume for each oxide, which the added thickness mostly repeats.", "note": "This is one small glass. Its step scatters from glass to glass by 0.6 to 1.2 V, depending on the layer, so only the mean of many is a prediction. A state's shares are as our DFT code divides it among the atoms, and another division would give other shares.", "caution": "Some of these results are doubtful; see the notes after them.", "zero_of_the_shifts": "The blank only adds HfO₂ to HfO₂, which should shift nothing, yet its vacuum step lies 0.26 ± 0.05 V from that of the stack with no layer, for an unknown cause. So the zero of these shifts is unsure by about that much, and those from the blank were mostly more negative than the measured ones. This layer's mean shift is negative from the blank and positive from the stack with no layer, so the calculation doesn't show which way it moves a threshold.", "threshold_shift_of_all_cells_V": {"mean": -0.225, "standard_error": 0.069, "cells": 126, "mean_from_the_stack_with_no_layer": 0.033}, "r2SCAN": {"vacuum_step_hafnia_less_silica_eV": -1.71, "slab_gap_eV": 4.055, "highest_filled_state_shares": {"O": 0.95, "Si": 0.03, "Hf": 0.0, "Ge": 0.0, "Ho": 0.01}, "lowest_empty_state_shares": {"O": 0.52, "Si": 0.01, "Hf": 0.32, "Ge": 0.15, "Ho": 0.0}, "threshold_shift_V": 0.092, "largest_force_left_eV_per_angstrom": 0.081, "dopants": {"Ge": {"effective_coordination_number": 4.2, "oxygen_bond_angstrom": 1.775, "share_of_its_oxygens_on_Si": 0.27, "share_of_its_oxygens_on_Hf": 0.73}, "Ho": {"effective_coordination_number": 5.37, "oxygen_bond_angstrom": 2.265, "share_of_its_oxygens_on_Si": 0.68, "share_of_its_oxygens_on_Hf": 0.53}}, "Si_O_Si_bridges": 40, "oxygens_on_one_Si": 16, "O_O_bonds": 0}, "structure_from_the_learned_potentials": {"cell_angstrom": [10.5, 10.5, 29.0], "elements": "O O O O O O Si Si O Si Si O Si Si O O O Si O O O O O Si O Si O O O O O O Si O O Si Si Si O Si O O O O Si O O O Si O O Si Si Si O Si O O O Si O Si O O O Si O O O Si O O O Hf O Hf O O Hf O O O O O Hf Hf O O O O O O Hf O Hf O O O O Hf O O O O O O Hf Hf Hf Hf O O Hf O O O Hf Hf O O O Hf O O O Hf Hf Hf O Hf O O O Hf Hf O O Hf O O O O O Hf O Ge Ho O O O O Ge Ge O O Ge O O O Ho O Ho O O O Ho", "tags": "0100101101011100000011111000011001011101100101010000111000100011111111112112211222121222121121121111222111121211222221222121222221211211121121111111111111111111111111", "positions_angstrom": [[6.141, 8.973, 7.314], [9.006, 2.269, 13.153], [9.391, 1.949, 9.074], [10.166, 5.298, 6.268], [0.924, 7.772, 9.864], [6.963, 2.756, 8.426], [8.329, 3.215, 9.215], [1.233, 0.432, 13.564], [1.742, 6.793, 5.496], [4.668, 8.785, 10.456], [8.683, 5.002, 6.874], [8.944, 0.434, 11.117], [6.854, 4.188, 11.834], [0.635, 1.45, 16.319], [5.403, 3.307, 6.468], [3.148, 7.397, 7.672], [1.824, 9.548, 7.997], [3.17, 6.574, 6.268], [3.683, 3.306, 8.446], [4.172, 9.455, 9.063], [5.804, 9.629, 11.286], [7.665, 10.346, 13.226], [9.682, 6.049, 12.249], [2.754, 3.917, 9.665], [3.402, 5.432, 10.12], [0.199, 6.823, 6.018], [8.494, 9.266, 6.59], [4.538, 7.1, 5.539], [6.724, 8.22, 5.018], [1.235, 4.316, 9.567], [7.602, 1.751, 15.989], [7.877, 6.436, 6.652], [0.592, 8.653, 8.584], [8.244, 4.37, 15.652], [10.077, 9.801, 9.067], [9.052, 0.415, 9.512], [2.747, 8.238, 12.931], [6.721, 9.139, 12.537], [7.638, 0.006, 8.828], [8.349, 6.741, 12.818], [3.381, 3.274, 13.55], [3.407, 5.007, 6.519], [8.854, 4.558, 8.447], [1.619, 7.103, 12.926], [5.357, 8.448, 5.957], [6.138, 3.067, 12.778], [4.016, 9.436, 6.299], [1.177, 4.107, 12.523], [8.147, 7.855, 5.808], [7.968, 3.675, 6.188], [6.979, 1.038, 6.481], [7.304, 10.127, 7.301], [2.302, 2.968, 12.354], [4.966, 5.811, 9.858], [4.937, 1.317, 14.828], [4.506, 4.257, 7.435], [0.11, 7.644, 7.42], [5.345, 5.358, 8.348], [5.306, 7.351, 10.068], [3.329, 9.028, 7.747], [9.567, 7.525, 5.04], [6.842, 2.643, 6.816], [7.951, 3.55, 10.788], [10.143, 10.449, 13.501], [3.466, 8.503, 11.51], [8.93, 0.77, 12.673], [3.086, 2.96, 10.944], [3.634, 7.678, 14.162], [5.786, 4.956, 10.941], [8.49, 3.015, 16.486], [2.154, 9.653, 13.469], [1.591, 1.5, 12.424], [10.401, 3.505, 23.98], [3.474, 9.007, 18.367], [8.162, 0.361, 18.401], [10.4, 10.195, 22.454], [5.15, 9.077, 22.167], [6.911, 5.044, 20.221], [5.154, 6.506, 19.795], [5.149, 6.355, 21.968], [5.15, 3.825, 22.158], [6.898, 3.506, 23.977], [1.693, 10.049, 18.437], [8.65, 9.08, 22.162], [5.206, 1.184, 19.882], [6.9, 4.944, 22.448], [10.402, 6.311, 23.92], [10.398, 1.062, 23.931], [6.551, 9.651, 16.296], [1.649, 9.075, 22.163], [10.479, 5.26, 20.38], [2.87, 2.468, 19.613], [1.649, 7.603, 23.551], [3.491, 10.458, 20.292], [5.086, 8.093, 15.548], [8.651, 3.83, 22.165], [0.011, 7.973, 16.008], [1.872, 7.541, 17.865], [6.944, 2.43, 20.235], [6.948, 9.15, 18.519], [5.158, 1.104, 21.97], [8.65, 6.358, 21.965], [3.397, 8.751, 23.982], [5.1, 10.466, 18.239], [4.012, 6.236, 16.15], [10.424, 7.735, 19.589], [5.838, 1.068, 16.549], [1.65, 2.356, 23.556], [8.877, 6.46, 19.831], [5.149, 7.604, 23.554], [7.12, 7.606, 19.843], [0.22, 2.408, 19.391], [10.402, 4.942, 22.448], [3.4, 6.309, 23.923], [1.654, 6.352, 21.965], [10.398, 8.752, 23.978], [3.4, 10.189, 22.453], [0.182, 8.782, 17.856], [6.899, 6.312, 23.922], [6.9, 8.753, 23.98], [8.651, 1.11, 21.97], [1.623, 0.858, 19.937], [1.652, 3.823, 22.161], [5.574, 2.427, 18.174], [3.401, 3.503, 23.978], [3.401, 4.941, 22.448], [8.649, 7.608, 23.55], [5.151, 2.358, 23.552], [3.402, 1.061, 23.923], [8.819, 1.485, 19.802], [1.646, 1.103, 21.973], [5.27, 7.862, 18.152], [3.5, 5.254, 20.295], [6.9, 10.196, 22.455], [8.934, 6.317, 16.144], [10.268, 0.062, 20.339], [6.635, 10.303, 20.32], [8.65, 2.357, 23.557], [0.102, 5.48, 15.301], [8.224, 3.193, 18.129], [6.904, 1.063, 23.93], [1.426, 1.234, 14.942], [6.621, 6.553, 15.961], [1.756, 6.332, 19.736], [7.488, 5.286, 12.898], [6.684, 3.709, 18.968], [1.856, 6.792, 15.472], [3.636, 9.131, 16.385], [7.662, 7.922, 11.949], [8.911, 5.768, 18.012], [5.417, 3.776, 15.562], [5.454, 5.311, 16.392], [1.646, 3.269, 18.603], [8.536, 7.388, 14.313], [5.946, 8.642, 13.828], [4.978, 2.888, 14.079], [10.039, 2.651, 16.157], [8.565, 8.387, 17.431], [1.775, 2.084, 17.281], [8.683, 9.509, 15.376], [10.318, 0.082, 16.654], [9.832, 4.205, 13.665], [3.434, 7.68, 19.923], [5.658, 5.036, 18.151], [1.676, 4.919, 18.224], [1.03, 6.036, 11.004]]}, "structure_after_r2SCAN": {"cell_angstrom": [10.5, 10.5, 29.0], "elements": "O O O O O O Si Si O Si Si O Si Si O O O Si O O O O O Si O Si O O O O O O Si O O Si Si Si O Si O O O O Si O O O Si O O Si Si Si O Si O O O Si O Si O O O Si O O O Si O O O Hf O Hf O O Hf O O O O O Hf Hf O O O O O O Hf O Hf O O O O Hf O O O O O O Hf Hf Hf Hf O O Hf O O O Hf Hf O O O Hf O O O Hf Hf Hf O Hf O O O Hf Hf O O Hf O O O O O Hf O Ge Ho O O O O Ge Ge O O Ge O O O Ho O Ho O O O Ho", "tags": "0100101101011100000011111000011001011101100101010000111000100011111111112112211222121222121121121111222111121211222221222121222221211211121121111111111111111111111111", "positions_angstrom": [[6.141, 8.973, 7.314], [9.022, 2.04, 13.187], [9.391, 1.949, 9.074], [10.166, 5.298, 6.268], [0.93, 7.741, 9.844], [6.963, 2.756, 8.426], [8.337, 3.205, 9.197], [1.299, 0.16, 13.396], [1.742, 6.793, 5.496], [4.689, 8.727, 10.419], [8.683, 5.002, 6.874], [8.907, 0.365, 11.088], [6.842, 4.085, 11.782], [0.824, 1.089, 16.154], [5.403, 3.307, 6.468], [3.148, 7.397, 7.672], [1.824, 9.548, 7.997], [3.17, 6.574, 6.268], [3.683, 3.306, 8.446], [4.172, 9.455, 9.063], [5.852, 9.544, 11.236], [7.725, 10.088, 13.2], [9.689, 5.846, 12.046], [2.759, 3.84, 9.666], [3.392, 5.362, 10.135], [0.199, 6.823, 6.018], [8.494, 9.266, 6.59], [4.538, 7.1, 5.539], [6.724, 8.22, 5.018], [1.239, 4.214, 9.539], [7.789, 1.337, 15.802], [7.877, 6.436, 6.652], [0.592, 8.653, 8.584], [8.392, 3.984, 15.464], [10.077, 9.801, 9.067], [9.051, 0.412, 9.496], [2.793, 7.962, 12.844], [6.788, 8.943, 12.421], [7.638, 0.006, 8.828], [8.405, 6.576, 12.674], [3.423, 2.918, 13.474], [3.407, 5.007, 6.519], [8.854, 4.558, 8.447], [1.7, 6.792, 12.794], [5.357, 8.448, 5.957], [6.16, 2.886, 12.632], [4.016, 9.436, 6.299], [1.211, 3.82, 12.436], [8.147, 7.855, 5.808], [7.968, 3.675, 6.188], [6.979, 1.038, 6.481], [7.304, 10.127, 7.301], [2.339, 2.696, 12.26], [4.954, 5.761, 9.863], [5.114, 0.927, 14.593], [4.506, 4.257, 7.435], [0.11, 7.644, 7.42], [5.345, 5.358, 8.348], [5.328, 7.298, 10.029], [3.329, 9.028, 7.747], [9.567, 7.525, 5.04], [6.842, 2.643, 6.816], [7.998, 3.51, 10.776], [10.197, 10.218, 13.378], [3.498, 8.373, 11.453], [8.947, 0.568, 12.656], [3.131, 2.814, 10.867], [3.685, 7.352, 14.044], [5.779, 4.889, 10.922], [8.668, 2.624, 16.278], [2.14, 9.328, 13.415], [1.679, 1.191, 12.226], [10.643, 3.017, 23.738], [3.709, 8.58, 18.184], [8.376, -0.072, 18.169], [10.641, 9.707, 22.213], [5.391, 8.589, 21.926], [7.143, 4.578, 20.0], [5.383, 6.046, 19.564], [5.391, 5.867, 21.726], [5.392, 3.337, 21.916], [7.139, 3.018, 23.736], [1.928, 9.595, 18.217], [8.891, 8.592, 21.92], [5.434, 0.744, 19.657], [7.141, 4.456, 22.207], [10.644, 5.823, 23.678], [10.639, 0.574, 23.69], [6.759, 9.233, 16.083], [1.89, 8.587, 21.921], [10.717, 4.794, 20.137], [3.108, 2.018, 19.415], [1.89, 7.115, 23.31], [3.716, 9.989, 20.055], [5.236, 7.698, 15.346], [8.892, 3.342, 21.924], [0.227, 7.585, 15.807], [2.1, 7.1, 17.628], [7.166, 1.972, 20.026], [7.158, 8.708, 18.305], [5.399, 0.616, 21.729], [8.891, 5.87, 21.724], [3.638, 8.263, 23.74], [5.337, 10.033, 18.038], [4.185, 5.834, 15.939], [10.659, 7.279, 19.366], [6.016, 0.631, 16.317], [1.891, 1.868, 23.315], [9.119, 6.008, 19.604], [5.39, 7.116, 23.313], [7.358, 7.143, 19.607], [0.45, 1.976, 19.203], [10.643, 4.454, 22.207], [3.642, 5.82, 23.682], [1.896, 5.864, 21.724], [10.639, 8.264, 23.737], [3.641, 9.701, 22.212], [0.418, 8.356, 17.642], [7.14, 5.824, 23.681], [7.142, 8.265, 23.739], [8.892, 0.622, 21.729], [1.848, 0.407, 19.699], [1.893, 3.335, 21.92], [5.781, 1.989, 17.961], [3.642, 3.015, 23.737], [3.642, 4.453, 22.207], [8.89, 7.12, 23.309], [5.393, 1.87, 23.311], [3.644, 0.573, 23.681], [9.038, 1.037, 19.57], [1.887, 0.615, 21.732], [5.482, 7.422, 17.948], [3.737, 4.78, 20.053], [7.141, 9.707, 22.214], [9.059, 5.973, 15.949], [10.5, -0.399, 20.081], [6.868, 9.837, 20.093], [8.892, 1.869, 23.316], [0.194, 5.129, 15.051], [8.419, 2.785, 17.925], [7.146, 0.575, 23.689], [1.561, 0.989, 14.739], [6.796, 6.146, 15.761], [1.988, 5.882, 19.489], [7.501, 5.159, 12.848], [6.889, 3.256, 18.751], [1.989, 6.339, 15.288], [3.903, 8.823, 16.22], [7.761, 7.773, 11.793], [9.136, 5.356, 17.779], [5.531, 3.354, 15.419], [5.625, 4.908, 16.196], [1.881, 2.832, 18.416], [8.664, 7.189, 14.167], [5.989, 8.296, 13.618], [5.045, 2.528, 13.927], [10.232, 2.284, 16.086], [8.781, 7.981, 17.21], [2.008, 1.632, 17.118], [8.887, 9.197, 15.251], [10.556, -0.309, 16.466], [9.835, 3.993, 13.416], [3.652, 7.212, 19.71], [5.872, 4.609, 17.943], [1.919, 4.472, 17.985], [1.036, 5.944, 10.878]]}, "notes_on_the_results": {"known_limit": "Where our DFT code holds a lanthanide's 4f shell in the core, it uses pslibrary's PAW files with an added f projector. That projector was set by agreement with VASP, so a repeat in VASP isn't wholly independent. "}, "run_times": ["melt and quench of 2 cells with the learned potential PET-MAD, 64 runs (166 atoms): 2,345 to 5,804 s each on 4 vCPUs (AMD EPYC, Intel Xeon).", "r²SCAN relaxation in our DFT code, 127 runs (166 atoms): 104 to 1,293 s each on 16 vCPUs (AMD EPYC, Intel Xeon).", "HSE06 single point in our DFT code, 4 runs (166 atoms): 643 to 992 s each on 16 vCPUs (AMD EPYC)."]}